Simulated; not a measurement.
{"formula": "BaPtAuBiSb", "space_group": "P2_1/m", "property": "relaxed structure and formation energy", "method": {"name": "r²SCAN+rVV10", "program": "dft"}, "notes": ["A learned potential took the relaxation's first steps, and DFT finished it. No distortion of lower symmetry was looked for, except any that an order of spins or orbitals brings, so the crystal may be unstable against one.", "The hull is built from a list of measured and predicted phases of these elements, in the same method. Most of those were relaxed by a learned potential and then loosely by DFT, which in a few left the potential's cell as it was.", "In our tests the cohesive energies of 22 transition metals missed by 0.4 eV per atom on average, and a compound carries its elements' errors in proportion.", "Without spin–orbit coupling, which lowers free atoms of Tl, Pb, Bi and Po, the cohesive energy is too high.", "The states at the Fermi level are averaged over about 0.1 eV.", "Our list of phases has no other structure of this formula, so none was compared."], "structure": {"cell": {"a": 4.904, "b": 4.895, "c": 10.82, "beta": 90.17}, "sites": [["Ba", "2e", 0.2486, 0.25, 0.2392], ["Pt", "2e", 0.2503, 0.25, 0.6263], ["Au", "2e", 0.7579, 0.25, -0.0002], ["Bi", "2e", 0.7498, 0.25, 0.5003], ["Sb", "2e", 0.2567, 0.25, 0.8673]], "relaxed_in": "r²SCAN+rVV10", "before_relaxation": {"source": "a calculated one from the Open Quantum Materials Database", "space_group": "P2_1/m", "cell": {"a": 4.965, "b": 4.932, "c": 11.05, "beta": 90.61}, "sites": [["Ba", "2e", 0.2454, 0.25, 0.2395], ["Pt", "2e", 0.2521, 0.25, 0.6286], ["Au", "2e", 0.7761, 0.25, 0.0001], ["Bi", "2e", 0.7497, 0.25, 0.5003], ["Sb", "2e", 0.2726, 0.25, 0.867]]}}, "values": {"formation_energy_eV_per_atom": -0.745, "energy_above_hull_meV_per_atom": 8, "cohesive_energy_eV_per_atom": 4.25, "band_gap_eV": 0.0, "states_at_fermi_level_per_eV_per_atom": 0.33, "unenhanced_sommerfeld_coefficient_mJ_per_K2_per_mol_of_atoms": 0.78, "density_g_per_cm3": 11.0, "volume_Å3_per_atom": 25.97, "magnetic_order": "none", "formation_energy_with_spin_orbit_eV_per_atom": -0.71, "band_gap_with_spin_orbit_eV": 0.0, "states_at_fermi_level_with_spin_orbit_per_eV_per_atom": 0.26, "dimensions_of_bonding": 3, "is_polar": false, "nearest_neighbours_Å": {"Pt–Sb": 2.61, "Pt–Bi": 2.8, "Au–Sb": 2.84, "Ba–Au": 3.53}, "neighbours": {"Ba": "4 Au (1 at 3.53, 2 at 3.56 and 1 at 3.60 Å), 4 Sb (2 at 3.64 and 2 at 3.67 Å), 4 Bi (2 at 3.73 and 2 at 3.74 Å) and 4 Pt at 3.76 Å [1 more Sb at 4.02 Å]", "Pt": "1 Sb at 2.61 Å, 4 Bi (3 at 2.80 and 1 at 2.81 Å) and 4 Ba at 3.76 Å", "Au": "4 Sb at 2.84 Å, 4 Au (2 at 3.41 and 2 at 3.52 Å) and 4 Ba (1 at 3.53, 2 at 3.56 and 1 at 3.60 Å)", "Bi": "4 Pt (3 at 2.80 and 1 at 2.81 Å), 4 Bi (2 at 3.46 and 2 at 3.47 Å) and 4 Ba (2 at 3.73 and 2 at 3.74 Å)", "Sb": "1 Pt at 2.61 Å, 4 Au at 2.84 Å and 4 Ba (2 at 3.64 and 2 at 3.67 Å) [1 more Ba at 4.02 Å]"}, "lowest_mixture_of_other_formulas": [{"formula": "BaPt2Sb2", "space_group": "C2/m", "share_of_atoms": 0.308, "formation_energy_eV_per_atom": -0.894, "structure_is_from": "our own calculations"}, {"formula": "PtBi2", "space_group": "Pbca", "share_of_atoms": 0.231, "formation_energy_eV_per_atom": -0.274, "structure_is_from": "the Materials Project"}, {"formula": "BaAuSb", "space_group": "P6_3/mmc", "share_of_atoms": 0.231, "formation_energy_eV_per_atom": -1.061, "structure_is_from": "the Materials Project"}, {"formula": "BaAuBi", "space_group": "P6_3/mmc", "share_of_atoms": 0.139, "formation_energy_eV_per_atom": -0.918}, {"formula": "BaAu5", "space_group": "P6/mmm", "share_of_atoms": 0.092, "formation_energy_eV_per_atom": -0.462, "structure_is_from": "the Materials Project"}], "energy_above_that_mixture_meV_per_atom": 8}, "notes_on_the_results": {"notes": ["The values with spin–orbit coupling rest on a further run, with no atom moved. All the others leave it out. In our tests on four compounds of Pb, formation energies lay 0.12 eV per atom below measured enthalpies on average without the coupling, and 0.03 below with it. The coupling's change in the states at the Fermi level is only rough, above all near a band's edge, since its tetrahedra aren't corrected for the bands' curvature.", "The crystal's structure is within 0.1 Å of space group P4/nmm.", "The formation energy is relative to bcc Ba, fcc Pt, fcc Au, rhombohedral Bi and rhombohedral Sb.", "No lower state came from starting with parallel or opposed spins."], "on_the_method": {"known_error": "On compounds with a large volume per atom in our tests, it missed measured formation enthalpies by 0.06 eV per atom and volumes by 1.7% on average. Its competing phases and elements may have used any of our builds. Put on one zero, their energies agreed within 0.13 meV per atom in nine of ten, but about one magnetic run in fifty ended in another state."}}, "run_times": {"relaxation_and_ground_state": ["The learned potential PET-MAD, first guess at the structure, which DFT may not use (10 atoms): 11 s on 4 vCPUs (Intel Xeon).", "r²SCAN+rVV10 single point, 5 runs (10 atoms): from 12 s (140 k-points, light settings) to 17 s (128 k-points, light settings) on 4 vCPUs (AMD EPYC), summing to 73 s.", "r²SCAN+rVV10 single point, 9 runs: from 7 s (10 atoms, 120 k-points, spin-polarised, light settings) to 29 s (20 atoms, 64 k-points, spin-polarised, light settings) on 16 vCPUs (AMD EPYC), summing to 2.5 min.", "r²SCAN+rVV10 relaxation, 3 runs (10 atoms): from 21 s (144 k-points, 8 steps) to 40 s (360 k-points, 7 steps) on 16 vCPUs (AMD EPYC), summing to 84 s.", "r²SCAN+rVV10 single point with band energies (10 atoms, 160 k-points, bands at 244 k-points): 15 s on 16 vCPUs (AMD EPYC).", "r²SCAN+rVV10 single point with density of states (10 atoms, 72 k-points, 576-point k-mesh for the density of states): 18 s on 16 vCPUs (AMD EPYC).", "r²SCAN+rVV10+SOC single point with density of states (10 atoms, 72 k-points, 576-point k-mesh for the density of states): 64 s on 16 vCPUs (AMD EPYC).", "Together these used 93 vCPU-minutes."]}}